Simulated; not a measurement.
{"formula": "TeO2", "space_group": "Pmc2_1", "property": "Seebeck coefficient against doping and temperature", "of": {"carriers": "holes"}, "method": {"name": "Boltzmann equation at a constant relaxation time, on HSE06's bands with spin–orbit coupling, as our own script fitted them to its levels and r²SCAN's", "program": "The DFT code and BoltzTraP2 26.3.1", "known_error": "In our only tests with gaps over 1 eV in r²SCAN, on three oxides and TiCoSb, whose gaps reach 2.2 eV, it fell short of all 14 measured coefficients, typically by a third."}, "notes": ["BoltzTraP2 interpolated the bands from 283 k-points that symmetry leaves distinct, and misses further points near the edges by about 1 meV.", "Each mass is that of one parabolic band with as many holes and the same conductivity or Seebeck coefficient.", "The values without an axis are for grains of all orientations side by side.", "While one sign of carrier conducts, the coefficient depends on how the relaxation time changes with energy, and not on its length. The second set of values has scattering in proportion to the density of states, which in doped crystals missed measurements by more, nearly always falling short, and sometimes had the wrong sign.", "The highest power factor is sought among the dopings of 10¹⁷ to 10²¹ per cm³ that give the coefficient the carriers' own sign, and leave the Fermi level within 0.5 eV of the gap.", "Doping only moves the Fermi level in the static crystal's bands, which is crude at 10²¹ per cm³. Phonon drag and polarons are left out, and whether the crystal can be so doped or so heated isn't calculated.", "The remaining notes are on the crystal's structure and ground state.", "The gap in r²SCAN+rVV10 is typically 20 to 30% too narrow, by our tests."], "structure": {"cell": {"a": 5.342, "b": 4.349, "c": 7.773}, "sites": [["Te", "2a", 0, 0.1172, 0], ["Te", "2b", 0.5, 0.2818, 0.3622], ["O", "2a", 0, 0.2174, 0.2323], ["O", "2b", 0.5, 0.3068, 0.921], ["O", "4c", 0.2494, 0.2017, 0.5375]], "relaxed_in": "r²SCAN+rVV10", "starting_structure": "a calculated one from the Alexandria database"}, "values": {"net_doping_per_cm3": [1e+18, 1e+19, 1e+20, 1e+21], "seebeck_coefficient_microvolt_per_K": {"300 K": [590, 392, 202, 62], "600 K": [679, 481, 285, 112], "900 K": [729, 531, 334, 150]}, "seebeck_coefficient_with_scattering_by_density_of_states_microvolt_per_K": {"300 K": [527, 332, 154, 34], "600 K": [624, 426, 233, 72], "900 K": [676, 478, 282, 103]}, "seebeck_coefficient_by_axis_microvolt_per_K": {"a": {"300 K": [583, 386, 195, 52], "600 K": [665, 467, 271, 96], "900 K": [714, 516, 319, 137]}, "b": {"300 K": [586, 389, 200, 36], "600 K": [669, 471, 276, 116], "900 K": [746, 548, 353, 192]}, "c": {"300 K": [594, 396, 207, 69], "600 K": [687, 489, 294, 120], "900 K": [736, 537, 340, 152]}}, "conductivity_over_relaxation_time_1e18_per_ohm_m_s": {"300 K": [0.024, 0.24, 2.4, 19], "600 K": [0.021, 0.21, 2.1, 18], "900 K": [0.019, 0.19, 1.8, 16]}, "conductivity_over_relaxation_time_by_axis_1e18_per_ohm_m_s": {"a": {"300 K": [0.027, 0.27, 2.6, 19], "600 K": [0.022, 0.22, 2.1, 16], "900 K": [0.018, 0.18, 1.7, 14]}, "b": {"300 K": [0.0034, 0.034, 0.33, 2.2], "600 K": [0.0028, 0.028, 0.27, 2.1], "900 K": [0.0025, 0.025, 0.24, 2.2]}, "c": {"300 K": [0.042, 0.42, 4.2, 38], "600 K": [0.039, 0.39, 3.9, 36], "900 K": [0.036, 0.36, 3.5, 33]}}, "fermi_level_below_the_valence_band_top_eV": {"300 K": [-0.11, -0.05, 0.02, 0.15], "600 K": [-0.28, -0.16, -0.04, 0.14], "900 K": [-0.48, -0.3, -0.11, 0.11]}, "conductivity_mass_in_electron_masses": {"300 K": [1.2, 1.2, 1.2, 1.4], "600 K": [1.3, 1.3, 1.3, 1.6], "900 K": [1.5, 1.5, 1.5, 1.7]}, "seebeck_mass_in_electron_masses": {"300 K": [2.1, 2.1, 2.1, 2.1], "600 K": [2.1, 2.1, 2.1, 2.1], "900 K": [2.1, 2.1, 2.1, 2.0]}, "highest_power_factor_over_relaxation_time_1e10_W_per_m_K2_s": {"300 K": 11, "600 K": 25, "900 K": 37}, "doping_at_that_power_factor_per_cm3": {"300 K": 2e+20, "600 K": 5e+20, "900 K": 8e+20}, "seebeck_coefficient_at_that_power_factor_microvolt_per_K": {"300 K": 144, "600 K": 156, "900 K": 167}, "gap_of_these_bands_eV": 4.27}, "ground_state": {"method": "r²SCAN+rVV10", "program": "dft", "energy_above_hull_meV_per_atom": 41, "magnetic_order": "none"}, "notes_on_the_results": {"notes": ["The bands are r²SCAN's, corrected by a fit to HSE06's own levels at 40 k-points. Near the edges the fit misses a point that is left out of it by about 3 meV, on average.", "The bands have a gap of 4.27 eV, against a gap of 3.47 eV in r²SCAN with spin–orbit coupling.", "Within 0.3 eV of their top, the valence bands have maxima at a point near k = (0.5, 0.17, 0) (2 valleys, in one spin–orbit branch) and at the zone-boundary point k = (0.5, 0, 0) (one valley, in one spin–orbit branch, 0.01 eV lower). Here k is in the reciprocal axes of the conventional cell. Valleys with a barrier of under 15 meV between them count as one. Where the coupling parts the spins, a valley that is named for a point may lie beside it.", "The remaining notes are on the crystal's structure and ground state.", "The crystal lies 41 meV per atom above another structure of this formula, a measured one (COD 1530871) in space group P4_32_12, whose strongest bonds, judged by their lengths, form a three-dimensional network."]}, "run_times": {"this_property": ["r²SCAN single point, 2 runs (12 atoms): 7 s (48 k-points) and 18 s (224 k-points) on 4 vCPUs (AMD EPYC).", "r²SCAN single point with band energies, 2 runs (12 atoms, 48 k-points): 12 s (bands at 31 k-points) and 18 s (bands at 88 k-points) on 4 vCPUs (AMD EPYC).", "r²SCAN+SOC single point with band energies, 6 runs (12 atoms, 48 k-points): from 8 s (bands at 22 k-points) to 26 s (bands at 52 k-points) on 16 vCPUs, summing to 99 s.", "Gaussian-process model of a hybrid's correction to the bands, 3 runs: 2 to 4 s each on 4 vCPUs (AMD EPYC), summing to 8 s.", "HSE06+SOC single point with band energies, 2 runs (12 atoms, 24 k-points, light settings): 63 s (bands at 12 k-points) and 87 s (bands at 18 k-points) on 16 vCPUs (AMD EPYC).", "BoltzTraP2, band interpolation and Boltzmann transport (12 atoms, 16 bands, 283 irreducible k-points): 10 s on 4 vCPUs (AMD EPYC).", "BoltzTraP2, band interpolation and search for valleys (12 atoms, 16 bands, 283 irreducible k-points): 5 s on 4 vCPUs (AMD EPYC).", "Together these used 72 vCPU-minutes."]}}